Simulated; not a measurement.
{"formula": "MnNi5", "space_group": "Cmmm", "property": "electric field gradients and quadrupole couplings", "method": {"name": "r²SCAN", "program": "our DFT code", "known_error": "In our tests on 74 crystals, none a known magnet or with a U, 83 quadrupole couplings lay typically 10% from the measured ones, but small ones can be far off, and in four salts with nearly degenerate d orbitals Fe's Mössbauer splittings were mostly 1.6 to 3 times too large."}, "notes": ["The gradients are for atoms at rest. Vzz is the tensor's principal value of largest size. A coupling is the size of eQVzz/h, for the isotope's tabulated quadrupole moment Q (Stone, IAEA, INDC(NDS)-0833, 2021). A site's number counts its element's sites in the structure's order.", "The gradients are those of the magnetic state, whose order, uneven filling of the orbitals or slight distortion can give a site a gradient or an asymmetry that the structure's symmetry forbids. Where it makes a site's atoms differ, the largest is given. An NQR line leaves out the hyperfine field of that order, which would split it.", "The remaining notes are on the crystal's structure and ground state.", "r²SCAN can give a metal moments that are too large, or that the real one lacks, and can choose the wrong order."], "caution": "Some of these results are doubtful; see the notes after them.", "structure": {"cell": {"a": 3.525, "b": 10.567, "c": 3.529}, "sites": [["Mn", "2a", 0, 0, 0], ["Ni", "2c", 0.5, 0, 0.5], ["Ni", "4i", 0, 0.332, 0], ["Ni", "4j", 0, 0.1701, 0.5]], "relaxed_in": "r²SCAN", "starting_structure": "a calculated one from the Alexandria database"}, "values": {"sites": {"Mn": {"Vzz_1e21_V_per_m2": 0.43, "asymmetry": 0.1, "Vzz_axis": "along c", "isotope": "55Mn", "quadrupole_coupling_size_MHz": 3.4, "highest_NQR_line_MHz": 1.02}, "Ni1": {"Vzz_1e21_V_per_m2": 2.05, "asymmetry": 0.35, "isotope": "61Ni", "quadrupole_coupling_size_MHz": 8.04, "highest_NQR_line_MHz": 4.1}, "Ni2": {"Vzz_1e21_V_per_m2": 1.86, "asymmetry": 0.41, "isotope": "61Ni", "quadrupole_coupling_size_MHz": 7.27, "highest_NQR_line_MHz": 3.74}, "Ni3": {"Vzz_1e21_V_per_m2": 1.57, "asymmetry": 0.44, "isotope": "61Ni", "quadrupole_coupling_size_MHz": 6.16, "highest_NQR_line_MHz": 3.18}}}, "ground_state": {"method": "r²SCAN", "program": "our DFT code", "energy_above_hull_meV_per_atom": 7, "magnetic_order": "ferromagnetic"}, "notes_on_the_results": {"notes": ["By Löwdin's projections, Mn's d orbitals hold 5.72 electrons, and dxy + dx²−y² − (dxz + dyz)/2 − dz² is +0.02, with z along the axis of Vzz. These counts move charge from anions to cations, so they compare only between sites with like neighbours, and to about 0.03 electron. A positive imbalance makes Vzz more positive, but uneven p orbitals, which aren't counted, often outweigh it.", "The gradient at Ni1, Ni2 and Ni3 is less sure than the known error says. In our repeats of gradients over 0.3 × 10²¹ V/m² that passed our other checks, our DFT code's and VASP's sizes differed by over a quarter at 17 of 48 sites of Ni and 12 of 44 of Ir, against 4% of all others.", "At Ni1, Ni2 and Ni3, a coarser mesh of k-points may change the gradient by up to a quarter, or by 0.04 × 10²¹ V/m² where it is small."]}, "run_times": {"this_property": ["Our DFT code, r²SCAN single point with electric field gradients, 2 runs (6 atoms, spin-polarised): 39 s (2,808 k-points) and 83 s (6,048 k-points) on 16 vCPUs (AMD EPYC).", "Our DFT code, r²SCAN single point (6 atoms, 1,344 k-points, spin-polarised): 61 s on 4 vCPUs (AMD EPYC).", "Together these used 37 vCPU-minutes."]}}